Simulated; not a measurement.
{"formula": "BaEu2Ti2O7", "space_group": "I4/mmm", "property": "effective masses", "method": {"name": "r²SCAN without spin–orbit coupling or phonons, as the bare bands' conductivity masses, averaged over each edge's carriers at 300 K", "program": "The DFT code and BoltzTraP2 26.3.1", "known_error": "We have no test on magnets or on bands as narrow as its holes', whose masses depend strongly on the functional, and whose real carriers often hop as small polarons."}, "notes": ["A carrier's mass is the harmonic mean over directions.", "The distance to the next band is the least at one k-point, among the states within 0.1 eV of the edge.", "The masses are averaged over magnetic domains.", "Spin–orbit coupling on its heavy atoms can change the masses markedly.", "The moments are held in their order, which a real crystal may have lost at 300 K. Another order, even of nearly the same energy, can halve or double a heavy mass.", "Values are capped at 50 mₑ. A heavier mass is only rough, and the interpolation's noise can make it far too light.", "r²SCAN puts europium's filled 4f states too high, so the holes here may be theirs where a real crystal's aren't.", "The remaining notes are on the crystal's structure and ground state.", "r²SCAN can make the volume of a compound of divalent Eu 5% too small.", "r²SCAN puts europium's filled 4f states too high, so the real gap may be much wider than r²SCAN's.", "r²SCAN can choose the wrong magnetic order, or give one to a crystal that really has none."], "caution": "Some of these results are doubtful; see the notes after them.", "structure": {"cell": {"a": 3.946, "c": 20.202}, "sites": [["Ba", "2a", 0, 0, 0], ["Eu", "4e", 0, 0, 0.1841], ["Ti", "4e", 0, 0, 0.3985], ["O", "2b", 0, 0, 0.5], ["O", "4e", 0, 0, 0.3015], ["O", "8g", 0, 0.5, 0.1026]], "relaxed_in": "r²SCAN", "starting_structure": "a calculated one, made by putting other elements into a structure from the Materials Project or the Crystallography Open Database and relaxing it with the learned potential PET-OMat"}, "values": {"electron_mass_mₑ": 2.5, "electron_masses_by_direction_mₑ": {"in the ab plane": 1.8, "along c": 14}, "electron_density_of_states_mass_mₑ": 4.9, "effective_density_of_conduction_states_at_300_K_per_cm3": 2.8e+20, "distance_to_the_next_conduction_band_of_its_spin_eV": 0.0, "hole_mass_mₑ": 31, "hole_masses_by_direction_mₑ": {"in the ab plane": 21, "along c": "over 50"}, "hole_density_of_states_mass_mₑ": 23, "effective_density_of_valence_states_at_300_K_per_cm3": 2.8e+21, "distance_to_the_next_valence_band_of_its_spin_eV": 0.0}, "ground_state": {"method": "r²SCAN", "program": "dft", "energy_above_hull_meV_per_atom": 0, "magnetic_order": "antiferromagnetic"}, "notes_on_the_results": {"notes": ["Holes: 21.0 mₑ in the ab plane and 540 along c, with a harmonic mean of 31.0. Their density-of-states mass, with all bands and valleys, is 23.4 mₑ. At the edge's own wavevector, the next band of its spin lies 0.04 eV lower. Among the states within 0.1 eV of the edge, that vertical distance falls to zero.", "The gap of these bands, 0.11 eV, is well under HSE06's, 0.55, so their edges may be other states than the real ones, or have other shapes.", "The magnetic cell is twice as large as the crystal's primitive cell. That folds the bands, so the next band can be the same one, brought from another wavevector."]}, "run_times": {"this_property": ["r²SCAN single point with band energies, 6 runs (24 atoms, 400 k-points, spin-polarised): from 71 s (bands at 1 k-point) to 4.1 min (bands at 320 k-points) on 16 vCPUs (Intel Xeon), summing to 13 min.", "BoltzTraP2, band interpolation and Boltzmann transport (24 atoms, 36 bands, 465 irreducible k-points): 7 s on 4 vCPUs (AMD EPYC).", "Together these used 3.6 vCPU-hours."]}}